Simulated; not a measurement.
{"formula": "Ba3ThSe7", "space_group": "Imm2", "property": "lattice thermal conductivity", "of": {"temperature_K": 300}, "method": {"name": "the phonons' Boltzmann equation with three-phonon, four-phonon and isotope scattering, and wave-like tunnelling between branches, on forces from r²SCAN+rVV10", "program": "The DFT code, phono3py 4.13 and FourPhonon 1.3, with our own scripts for the force constants", "known_error": "In our test of r²SCAN near 300 K on 44 crystals that are bonded in three dimensions, it lay typically 13% above single crystals' measured values and 50% above polycrystals', and one in ten was off by a factor of 2."}, "notes": ["The crystal is taken as perfectly ordered, and any mixing of its elements on one kind of site, as in a solid solution, would usually lower the conductivity, and greatly if their masses differ widely.", "The conductivity is a mean over directions, for the perfect lattice as it is at 0 K, whether or not that survives to this temperature.", "The force constants were fitted to the forces in 128 randomly displaced supercells, with Born charges found by perturbation theory with r²SCAN.", "The strongest bonds set the cubic forces' share, which says little of a loosely held atom.", "The carriers' medians are weighted by the heat that each mode carries, and that of the free path needn't be the product of the other two. These medians follow whichever modes still carry the heat, so more scattering can raise them.", "Branches are counted from the lowest at each wavevector.", "The phonons' mesh has 770 wavevectors, and a listed mode's share of the heat is that of all its equivalent wavevectors together. The modes nearest Γ also stand for the longer waves that the mesh misses, so their shares, and those of the lowest frequencies, depend on the mesh.", "Tunnelling between branches is in the conductivity, and is left out of the shares of the heat and of the medians.", "An element's sites are numbered in the order in which the structure lists them.", "Wavevectors q are in the reciprocal axes of the conventional cell. After ≡ comes the shortest equivalent one.", "The vibrations are calculated without spin–orbit coupling, which can shift them with such heavy atoms.", "The remaining notes are on the crystal's structure and ground state.", "The gap in r²SCAN+rVV10 is typically 20 to 30% too narrow, by our tests."], "structure": {"cell": {"a": 5.825, "b": 12.484, "c": 9.534}, "sites": [["Ba", "2a", 0, 0, 0], ["Ba", "4d", 0, 0.2605, 0.2917], ["Th", "2b", 0, 0.5, 0.9072], ["Se", "2a", 0, 0, 0.3493], ["Se", "4c", 0.2955, 0, 0.699], ["Se", "4d", 0, 0.2664, 0.9479], ["Se", "4d", 0, 0.4046, 0.6113]], "relaxed_in": "r²SCAN+rVV10", "starting_structure": "a calculated one from the Materials Project"}, "values": {"conductivity_W_per_m_K": 1.5, "conductivity_by_axis_W_per_m_K": {"a": 1.8, "b": 1.4, "c": 1.3}, "isotopically_pure_conductivity_W_per_m_K": 1.5, "conductivity_in_100_nm_grains_W_per_m_K": 1.1, "conductivity_by_axis_within_one_100_nm_grain_W_per_m_K": {"a": 1.3, "b": 1.1, "c": 0.93}, "frequency_below_which_heat_is_carried_in_100_nm_grains_cm-1": {"50%": 40, "90%": 90}, "percent_of_heat_by_the_lowest_three_branches_in_100_nm_grains": 62, "lattice_thermal_diffusivity_mm2_per_s": 1.2, "isochoric_heat_capacity_MJ_per_m3_K": 1.28, "heat_carriers": {"median_free_path_nm": 23, "median_speed_km_per_s": 1.6, "median_lifetime_ps": 11, "percent_of_heat_capacity_that_carries_half_the_heat": 1.1}, "frequency_below_which_heat_is_carried_cm-1": {"50%": 32, "90%": 82}, "percent_of_heat_by_frequency_cm-1": {"0 to 20": 26, "20 to 40": 36, "40 to 60": 18, "60 to 80": 9, "80 to 100": 5, "100 to 120": 2, "over 120": 3}, "percent_of_heat_by_branch": {"1": 28, "2": 21, "3": 23, "4": 5, "5": 3, "6": 3, "7 to 33": 17}, "modes_that_carry_the_most_heat": [{"branch": 3, "at": "q = (1/11, 1/5, 1/7)", "equivalent_wavevectors": 8, "frequency_cm-1": 31, "speed_km_per_s": 3.2, "lifetime_ps": 24, "percent_of_heat": 3.2}, {"branch": 1, "at": "q = (1/11, 0, 0)", "equivalent_wavevectors": 2, "frequency_cm-1": 8, "speed_km_per_s": 1.6, "lifetime_ps": 210, "percent_of_heat": 2.3}, {"branch": 1, "at": "q = (0, 1/5, 0)", "equivalent_wavevectors": 2, "frequency_cm-1": 9, "speed_km_per_s": 1.6, "lifetime_ps": 190, "percent_of_heat": 2.3}, {"branch": 3, "at": "q = (1/11, 1/5, 0)", "equivalent_wavevectors": 4, "frequency_cm-1": 25, "speed_km_per_s": 3.2, "lifetime_ps": 25, "percent_of_heat": 1.9}, {"branch": 3, "at": "q = (0, 1/5, 1/7)", "equivalent_wavevectors": 4, "frequency_cm-1": 26, "speed_km_per_s": 3.4, "lifetime_ps": 22, "percent_of_heat": 1.8}, {"branch": 3, "at": "q = (1/11, 0, 1/7)", "equivalent_wavevectors": 4, "frequency_cm-1": 26, "speed_km_per_s": 3.4, "lifetime_ps": 22, "percent_of_heat": 1.8}, {"branch": 1, "at": "q = (0, 1/5, 1/7)", "equivalent_wavevectors": 4, "frequency_cm-1": 13, "speed_km_per_s": 1.7, "lifetime_ps": 82, "percent_of_heat": 1.7}, {"branch": 1, "at": "q = (1/11, 0, 1/7)", "equivalent_wavevectors": 4, "frequency_cm-1": 13, "speed_km_per_s": 1.8, "lifetime_ps": 77, "percent_of_heat": 1.7}], "heat_capacity_weighted_anharmonic_linewidth_percent_of_frequency": 1.8, "cubic_forces_at_classical_thermal_displacements_percent_of_harmonic": 21, "four_phonon_percent_of_heat_carrying_phonons_scattering": 7, "tunnelling_percent_of_conductivity": 8}, "ground_state": {"method": "r²SCAN+rVV10", "program": "dft", "energy_above_hull_meV_per_atom": 0, "magnetic_order": "none"}, "notes_on_the_results": {"notes": ["The conductivity would be 8% higher without four-phonon scattering, and unchanged in the relaxation-time approximation.", "Our own correction for the longest sound waves, which phono3py's mesh samples poorly, gives 12% of the conductivity.", "The grains' walls are taken to scatter every phonon. The conductivity in grains includes 0.13 W/(m K) of tunnelling, which was calculated again with the walls' scattering added to the modes' widths. The values by axis within one grain include tunnelling.", "Tunnelling isn't calculated again for the mean values without four-phonon scattering and with one isotope of each element, but is held at 0.13 W/(m K).", "By the fitted force constants, the lowest optical mode at Γ is 54 cm⁻¹, with 84% of its kinetic energy on Se (59% on Se4 and 11% on Se2) and 16% on Ba (15% on Ba2); and the lowest mode of the waves that double the cell, at the zone-boundary point q = (0, 0, 1) ≡ (0, 1, 0), is 33 cm⁻¹, moving the atoms mostly along a, with 56% of its kinetic energy on Se (25% on Se2 and 16% on Se4) and 44% on Ba (28% on Ba2 and 17% on Ba1). Under 40 cm⁻¹ the fit can be off by tens of cm⁻¹, and can hide a weak instability. A mode can be low because its atoms are heavy, so these shares needn't show which atom is held most loosely.", "A separate calculation of its harmonic spectrum, by frozen waves, found no imaginary mode at its own wavevectors."]}, "run_times": {"this_property": ["Drawing of randomly displaced supercells: 1 s on 4 vCPUs (Intel Xeon).", "r²SCAN+rVV10 single point, 122 runs: from 7 s (44 atoms, 4 k-points) to 35 s (55 atoms, 9 k-points) on 16 vCPUs (AMD EPYC), summing to 33 min.", "r²SCAN+rVV10 single point, 10 runs (33 atoms, 4 k-points): 23 to 27 s each on 4 vCPUs (AMD EPYC), summing to 4.2 min.", "r²SCAN DFPT permittivity and Born charges with their ground state (11 atoms, 72 k-points, further k-points of its own for the field's response): 35 s on 16 vCPUs (AMD EPYC).", "phono3py and FourPhonon, phonon Boltzmann transport with three-phonon scattering and randomly sampled four-phonon processes, after a fit of force constants to given forces (11 atoms, 770 three-phonon q-points): 3.1 min on 16 vCPUs (AMD EPYC).", "Together these used 10 vCPU-hours."]}}